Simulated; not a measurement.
{"formula": "CdNpBr6", "space_group": "C2/m", "property": "refractive index and optical absorption", "method": {"name": "r²SCAN+rVV10 by independent particles, moved to HSE06's gap, without excitons, local fields, phonons or spin–orbit coupling", "program": "dft", "known_error": "We have no test on magnets, and in our tests on 54 other crystals with direct gaps over 1.2 eV, it missed the refractive index measured below the gap by 3% on average."}, "notes": ["In a magnet one shift for all transitions is crude, and those within an ion's own shell, which colour many such crystals, are missing. Local fields would lower the index and the absorption most for light polarised perpendicular to its layers. In our tests on four layered semiconductors, that index less the one within the layers was 0.2 to 0.6 too high, so a large birefringence may be half the real one, and a small one many times too small or of the wrong sign. With Np, spin–orbit coupling could lower the edge by anything from almost nothing to about 1.2 eV, and no value from this spectrum is corrected for that. If p, d or f levels of Np form a band edge, spin–orbit coupling mixes them, which can brighten a weak or forbidden transition, though not one that parity forbids, and can shrink the spread between polarisations. r²SCAN+rVV10 misplaces the f levels of Np, so the transitions from or to them are unreliable.", "Spin–orbit coupling, which is left out, splits a partly filled f shell, and may change the gap and this spectrum markedly.", "The onsets share the error of HSE06's gap. We have no test on such magnets, and in our tests on four magnetic dioxides of actinides HSE06 missed the measured gap by 0.3 eV on average.", "The remaining notes are on the crystal's structure and ground state.", "A partly filled 5f shell has several states in r²SCAN, and a calculation can end in one that is up to 0.1 eV per atom above the lowest, with another gap and another ranking of the magnetic orders.", "The ground state's moments on neptunium are the spins alone, without the orbital moments that spin–orbit coupling brings. The real moments on neptunium, and their order, may be quite different, or they may vanish.", "r²SCAN puts the filled 5f levels of neptunium too high and the empty ones too low, so the real gap may be much wider than r²SCAN's, as it was by 1.5 to 2 eV in our tests of three dioxides.", "r²SCAN+rVV10 can choose the wrong magnetic order, or give one to a crystal that really has none."], "values": {"refractive_index_at_long_wavelengths": 1.99, "electronic_permittivity": 3.96, "refractive_index_at_589_nm": 2.07, "refractive_index_at_589_nm_by_polarisation": {"along b": 2.02, "at 53° from a": 2.07, "at 34° from c": 2.11}, "birefringence_at_long_wavelengths": 0.065, "birefringence_at_589_nm": 0.084, "abbe_number": 16, "onset_of_direct_absorption_at_1_per_μm_eV": 3.01, "onset_above_band_gap_eV": 0.17, "onset_of_direct_absorption_at_10_per_μm_eV": 3.43, "direct_absorption_at_589_nm_per_μm": 0, "efficiency_of_an_ideal_solar_cell_0.5_μm_thick_by_direct_absorption_percent": 3.9}, "structure": {"cell": {"a": 6.828, "b": 11.71, "c": 6.827, "beta": 109.44}, "sites": [["Cd", "2a", 0, 0, 0], ["Np", "2d", 0, 0.5, 0.5], ["Br", "4i", 0.2548, 0, 0.7444], ["Br", "8j", 0.2466, 0.1656, 0.2461]], "relaxed_in": "r²SCAN+rVV10", "starting_structure": "a calculated one from the Alexandria database"}, "ground_state": {"method": "r²SCAN+rVV10", "program": "dft", "energy_above_hull_meV_per_atom": 20, "magnetic_order": "antiferromagnetic"}, "notes_on_the_results": {"notes": ["Every transition is moved up by 1.32 eV, which makes the least direct gap 2.88 eV, as in HSE06. The band gap in HSE06 is 2.84 eV, and without phonons nothing is absorbed between the two.", "The transition across r²SCAN+rVV10's least direct gap is forbidden or nearly so: its Kane energy 2|p|²/m is under 0.01 eV. The first transition at that point whose mean Kane energy is 1 eV or more lies 2.85 eV higher.", "Some polarisation reaches 1 per μm at 3.00 eV, and at 3.34 eV all of them do, a spread of 0.34 eV. The first polarisation lies nearly perpendicular to the ab plane and the last at 29° from c, 46° apart. In between, the strongest absorption falls back to 1.3 per μm, at 3.18 eV.", "Up to 10 eV, the mean ε₂, smoothed by 0.1 eV, has peaks of 1.3 at 3.5 eV, 5.2 at 6.0 eV and 4.6 at 7.3 eV.", "Sunlight (AM1.5G) offers 2.8 mA/cm² above the band gap of 2.84 eV, of which a film 500 nm thick on a mirror, with no reflection at its front, absorbs 1.7. With only the radiative loss of a perfect absorber with that gap, a film's efficiency would be 3.9%."]}, "run_times": {"this_property": ["HSE06 single point with band energies, 2 runs (16 atoms, 18 k-points, bands at 6 k-points, spin-polarised): 6.6 to 7.9 min each on 32 vCPUs (Intel Xeon).", "PBEsol+U single point, 2 runs (16 atoms, 9 k-points, spin-polarised): 14 to 49 s each on 4 vCPUs (Intel Xeon).", "PBEsol+U single point (16 atoms, 9 k-points, spin-polarised): 53 s on 16 vCPUs (Intel Xeon).", "PBEsol+U search for the lowest filling of the orbitals (16 atoms, 9 k-points, spin-polarised, light settings): 3.5 min on 4 vCPUs (Intel Xeon).", "r²SCAN+rVV10 single point with independent-particle optics, 2 runs (16 atoms, 90 k-points, spin-polarised): 7.5 min (1 k-point for the optics, 56 empty bands) and 35 min (113 empty bands, k·p interpolation between the k-points) on 16 vCPUs (Intel Xeon).", "Together these used 20 vCPU-hours."]}}